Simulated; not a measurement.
{"formula": "CoTi(SO4)3", "space_group": "Cc", "property": "altermagnetism and spin splitting", "method": {"name": "r²SCAN+U (U = 2.3 eV on Co and 1.4 eV on Ti)", "program": "dft", "known_error": "Its classing of a given order agreed with a second analysis for all 137 antiferromagnets in our tests, and r²SCAN overstated the largest splitting by 40% in the one metal that we set against photoemission (Yang et al., arXiv:2405.12575)."}, "notes": ["These values belong to the calculated collinear order, which may well not be the real one, and another order would have others.", "A mean splitting is over a k-mesh with points where symmetry allows no splitting, which in our tests made it typically 5% too low, and can hide most of a small one.", "The remaining notes are on the crystal's structure and ground state.", "In our tests on oxides, the gap in r²SCAN with a U missed measured ones by 0.5 eV on average, and was about as often too wide as too narrow.", "r²SCAN+U can choose the wrong magnetic order, or give one to a crystal that really has none.", "With a U, an order of the d orbitals can distort a crystal far more than it really does."], "structure": {"cell": {"a": 14.336, "b": 8.211, "c": 9.217, "beta": 121.42}, "sites": [["Co", "4a", 0, 0.2469, 0], ["Ti", "4a", 0.1959, 0.2499, 0.5853], ["S", "4a", 0.1009, 0.0404, 0.7925], ["S", "4a", 0.2399, 0.3956, 0.2905], ["S", "4a", 0.452, 0.1109, 0.7898], ["O", "4a", 0.0155, 0.06, 0.1607], ["O", "4a", 0.0395, 0.2932, 0.4375], ["O", "4a", 0.0566, 0.1707, 0.8436], ["O", "4a", 0.1673, 0.2804, 0.1617], ["O", "4a", 0.1702, 0.1106, 0.7302], ["O", "4a", 0.1797, 0.0617, 0.4431], ["O", "4a", 0.2076, 0.434, 0.725], ["O", "4a", 0.2263, 0.3896, 0.4417], ["O", "4a", 0.3507, 0.21, 0.7322], ["O", "4a", 0.3526, 0.369, 0.3412], ["O", "4a", 0.439, 0.0476, 0.3439], ["O", "4a", 0.474, 0.1008, 0.6534]], "relaxed_in": "r²SCAN+U (U = 2.3 eV on Co and 1.4 eV on Ti)", "starting_structure": "a guess, made by putting other elements into another crystal's structure, and relaxing or resizing it with learned potentials"}, "values": {"is_altermagnet": true, "largest_spin_moment_within_a_sphere_μB": 2.65, "wave_type": "d", "mean_splitting_in_the_top_1_eV_of_filled_states_eV": 0.012, "mean_splitting_in_the_bottom_1_eV_of_empty_states_eV": 0.001, "largest_splitting_in_those_filled_states_eV": 0.074, "is_clearly_below_other_sorts_of_order": false, "best_other_order_less_best_altermagnet_meV_per_magnetic_atom": 0.4}, "ground_state": {"method": "r²SCAN+U", "program": "dft", "energy_above_hull_meV_per_atom": 0, "magnetic_order": "antiferromagnetic"}, "notes_on_the_results": {"notes": ["In the calculated order, spins are opposed in all of the Co–Co pairs at 6.14 Å and in all at 6.18 Å. The real crystal's pattern can be another.", "It is an altermagnet, of d-wave type. No translation or inversion takes one spin's atoms to the other's, but a glide reflection does. So the two spins' bands are split, with a sign that changes across two surfaces through Γ. Of the orders that were searched, the best that isn't an altermagnet lies within 0.5 meV per Co of it, which is too close to rank. That compares the best order of each sort on the structure and k-points of the search's rougher runs, and so leaves out what each gains by relaxing. An order that alternates from cell to cell is no altermagnet. For each of the 5 distinct ways to double the cell, the one that is most like this order was also run, with no atom moved from this order's own relaxed structure. The lowest of those, which alternates across the (1 1 −1) planes, lies within 0.5 meV per Co of it, which is too close to rank. The energy that is given for the best other order counts the lowest of the doubled cells too.", "The splittings leave out spin–orbit coupling, and are between each band and the same band of the other spin at its k-point. The largest splitting found in the top 1 eV of the filled states is 0.074 eV, between −0.61 and −0.54 eV from the valence top, at the zone-boundary point k = (0.5, 0.5, 0). Bands are paired in order of energy, which understates a splitting where they cross. Here k is in the reciprocal axes of the conventional cell.", "Its class and wave type belong to the distorted crystal, and can be others in space group R3c, with which the relaxation began.", "The remaining notes are on the crystal's structure and ground state.", "The crystal's relaxation began in space group R3c with 34 atoms in the primitive cell, and didn't keep that symmetry."]}, "run_times": {"this_property": ["r²SCAN+U single point, 6 runs (spin-polarised): from 56 s (34 atoms, 48 k-points) to 2.5 min (68 atoms, 24 k-points) on 16 vCPUs (AMD EPYC), summing to 11 min."]}}